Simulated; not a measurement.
{"fragment": "SiH3SiH2", "formula": "Si2H5", "covered_by": "CH3*, 12 in the cell, or 7.9 a nm²", "face": "TaSi₂(10-12)", "about": "Part of a network of reactions for the thermal atomic layer deposition of TaSi2 on itself. The slab was cut from the crystal at rev-vdW-DF2's lattice (a = 4.800, c = 6.586 Å), and is 7.6 Å thick, with its lowest 52% of atoms held and Si outermost. In rev-vdW-DF2 it had the lowest surface energy of 24 endings of 6 low-index faces that aren't polar, each in its smallest cell, at chemical potentials midway between those of the film's equilibria with its two neighbouring solids. In rev-vdW-DF2's tests of this slab with Cl, CO and an adatom, a finer k-mesh than the energies' moved an energy of adsorption by up to 0.009 eV (0.6%), a wider cell (where the site was the same) by 0.01 eV (0.7%), and more held layers by 0.06 eV (3.8%), where the percentages are of those energies' mean size.", "method": "Plane-wave PAW DFT in our DFT code. rev-vdW-DF2 made the structures and vibrations, from starts that learned potentials proposed, and r²SCAN+rVV10, optB88-vdW and RPBE are single points on those structures. optB88-vdW is close kin to rev-vdW-DF2, so their agreement shows little. RPBE has no dispersion, so it binds large fragments too weakly, to the slab and to each other. A star marks what is adsorbed. Energies are electronic, with no zero-point energy unless they say so. PET-MAD ran with D3 dispersion. The slab is Ta27Si60, with its lowest 45 atoms held, in a cell of 1.53 nm² by 25 Å, with a dipole correction. Its k-mesh is 2×2 shifted for structures and 3×3 shifted for energies, which are extrapolated from a Gaussian smearing of 0.2 eV. Each energy had a search for lower electronic states. rev-vdW-DF2's also tested for a magnet, and the other methods have spin only where it found one. In a bond or a structure the slab's atoms are marked (s) and the layer's (l), and z is from the slab's highest atom under the layer alone. Atoms count as bonded within 1.22 times the sum of their covalent radii plus 0.1 Å, and hollows of different stacking aren't told apart. Wavenumbers are with the slab held still, so by the reduced mass the stretch of a bond to one of its atoms is too low, by up to about half where that atom is much the lighter. The layer is held still too, so the stretch of a heavy atom's bond to one of its light atoms can be several times too low. The layer's copies are spectators, and whatever the equation names is added to them. Every structure has that same count, which stay whole on the slab but are arranged anew, and its energy is taken against the layer alone, as its own search arranged it, which needn't be the lowest way. What is added can squeeze the spectators into the rest of a small cell, which can cost more than on a wide face at this coverage. Only a metal atom that is added, bare or in a complex, may bond to spectators, and not if one of its ligands is their like. Any other bond to one counts as another species, and so as another step. Whether such a layer would form, or last at a process's temperature, isn't tested here.", "the_layer_alone_in_rev-vdW-DF2": {"copies_by_their_bonds": {"C to 1 Si": 7, "C to 1 Si and 1 Ta; H to 1 Ta": 3, "C to 1 Ta": 2}, "it_rebuilds_the_face": "It moves atoms of the slab by up to about 1.1 Å."}, "known_errors": ["Against 9 binding energies of H, O and small molecules on Ru, Rh and Ir, derived from measurements, the mean absolute error was 0.33 eV (29% of the mean size) in rev-vdW-DF2, 0.49 (43%) in r²SCAN+rVV10, 0.33 (29%) in optB88-vdW and 0.29 (25%) in RPBE. In rev-vdW-DF2, all of them were too strong. RPBE's error is mostly that of NH₃ and two alkanes, which it binds too weakly or not at all. In rev-vdW-DF2, 7 differences between them of over 0.2 eV (0.61 on average) were 25% off, and 100% had the right sign. So rev-vdW-DF2 missed our pass mark (0.2 eV and 25%, with differences under 50% off and 85% right in sign). Trends between faces are barely tested. No measured case had a halogen, a precursor or a large ligand, or was on Mo or a compound.", "That check is of clean faces. Among spectators only two values were checked, water's binding among O on Ru and CO's barrier to burning among O on Rh (with 0.44 of a layer, against the measured 0.5), and the mean absolute error was 0.18 eV (20% of the mean size) in rev-vdW-DF2, 0.33 (37%) in r²SCAN+rVV10, 0.18 (21%) in optB88-vdW and 0.27 (30%) in RPBE. These are too few for a pass.", "A lower arrangement may exist. A fragment that is no step's reactant has seldom had such a start.", "Of 161 random states and tops on covered faces, a search twice as long from another seed found one lower by over 0.1 eV for 29 (18%), by 1.12 eV at most, and only a higher one for 25. It found one for 1 of the 2 that had none.", "In 14 random cases with no spin in the narrower cells, VASP's r²SCAN+rVV10 gave the saddles' heights over their two ends within 0.008 eV of this program's on average (1.0% of their mean size), and 0.04 eV at worst."], "search": "The learned potential PET-MAD relaxed 118 starts, and then 64 changes to the lowest. One more had DFT's state on the clean face, held while the spectators settled. Some were set aside, as one of the slab's atoms left its site (20 starts); it broke up (18 starts). Another learned potential relaxed the lowest again. DFT relaxed 5 of the proposed structures.", "reaction": "2 SiH4(g) → SiH3SiH2* + 1.5 H2(g)", "its_energy_eV": {"covered": {"rev-vdW-DF2": -0.76, "r²SCAN+rVV10": -0.78, "optB88-vdW": -0.56, "RPBE": 0.68, "range": "1.46 eV, 210% of their mean size (0.22 eV without RPBE)", "signs": "differ, but only by RPBE's"}, "clean": {"rev-vdW-DF2": -1.4, "r²SCAN+rVV10": -1.56, "optB88-vdW": -1.0, "RPBE": -0.46}}, "rise_from_the_clean_face_eV": {"rev-vdW-DF2": 0.64, "r²SCAN+rVV10": 0.79, "optB88-vdW": 0.44, "RPBE": 1.14, "range": "0.70 eV, 93% of their mean size (0.35 eV without RPBE)", "signs": "agree"}, "in_rev-vdW-DF2": {"bonded": "Si to 1 Si and 2 Ta; H to 1 Ta", "bonded_on_the_clean_face": "Si to 2 Si and 1 Ta; H to 1 Ta (×3); Si to 2 Si and 2 Ta", "bonds_to_the_slab_Å": {"Si1–Ta(s)": [2.54, 2.84], "Si1–Si(s)": [2.83], "H2–Ta(s)": [1.91]}, "own_bonds_Å": {"Si1–H2": 1.7, "Si1–H3": 1.51, "Si1–Si4": 2.38, "Si4–H5": 1.5, "Si4–H6": 1.5, "Si4–H7": 1.5}, "bader_charge_e": -0.52, "bader_charges_e": {"Si1": 0.85, "H2": -0.59, "H3": -0.64, "Si4": 1.82, "H5": -0.65, "H6": -0.66, "H7": -0.66}, "work_function_eV": {"the_layer_alone": 3.86, "with_it": 3.93}, "wavenumbers_cm-1": "86 98 133 202 215 290 419 472 493 547 696 826 854 909 935 1082 1482 1992 2109 2115 2137", "to_the_nearest_spectators_Å": ["H3–H(l) 1.98", "H6–H(l) 2.62", "H6–H(l) 2.69"], "structure_Å": "Si1 0.00 0.00 0.29; H2 -1.58 0.50 -0.07; H3 0.36 1.46 0.49; Si4 -0.35 -0.69 2.55; H5 -0.25 0.47 3.49; H6 0.73 -1.66 2.93; H7 -1.64 -1.39 2.85; Ta(s) -1.89 -0.19 -1.83; Ta(s) 1.27 -1.36 -1.43; Si(s) -1.12 -2.41 -0.67; H(l) 1.98 2.59 0.63; H(l) 0.80 -3.86 1.51; H(l) 2.96 -3.09 2.44"}, "doubts": ["Some of these results are doubtful; see the notes after them."], "notes_on_the_results": {"doubts": ["SiH3SiH2*, with the layer, moves an atom of the slab by about 1.68 Å, so it doesn't simply lie on the face as that was cut.", "In rev-vdW-DF2 1 of 5 starts of SiH3SiH2* didn't stay as they were. The lowest of those became SiHSiH* + 3 H*, 0.53 eV below the given state, which may be short-lived."]}, "run_times": ["a search for a fragment's layers with the learned potential PET-MAD (167 atoms): 6,184 s on 16 vCPUs (AMD EPYC).", "anneals by molecular dynamics, and relaxations with a learned potential, and not DFT (135 atoms): 141 s on one shared H100.", "relaxations with a learned potential, and not DFT, 2 runs (135 to 142 atoms): 1 to 2 s each on one shared H100.", "rev-vdW-DF2 relaxation of a slab in our DFT code, 10 runs (135 to 142 atoms): 170 to 385 s each on 16 vCPUs (AMD EPYC, Intel Xeon).", "rev-vdW-DF2 single point on a slab in our DFT code, with a search for lower electronic states, 3 runs (135 to 142 atoms): 43 to 480 s each on 16 vCPUs (AMD EPYC).", "a search for a fragment's poses with the learned potential PET-MAD (94 atoms): 172 s on 16 vCPUs (AMD EPYC).", "a search for a fragment's poses among spectators with the learned potential PET-MAD (142 atoms): 1,724 s on 16 vCPUs (Intel Xeon).", "a search for spectators' places around a held fragment with the learned potential PET-MAD (142 atoms): 602 s on 16 vCPUs (Intel Xeon).", "r²SCAN+rVV10 single point on a slab in our DFT code, with a search for lower electronic states, 2 runs (135 to 142 atoms): 216 to 309 s each on 16 vCPUs (AMD EPYC).", "optB88-vdW single point on a slab in our DFT code, with a search for lower electronic states, 2 runs (135 to 142 atoms): 112 to 128 s each on 16 vCPUs (AMD EPYC, Intel Xeon).", "RPBE single point on a slab in our DFT code, with a search for lower electronic states, 2 runs (135 to 142 atoms): 67 to 123 s each on 16 vCPUs (AMD EPYC).", "rev-vdW-DF2 force constants of an adsorbate by finite differences in our DFT code, 2 runs (142 atoms): 435 to 439 s each on 16 vCPUs (AMD EPYC)."]}